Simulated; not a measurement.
{"formula": "AgBiSe3", "space_group": "Cmcm", "property": "relaxed structure and formation energy", "method": {"name": "r²SCAN+rVV10", "program": "dft"}, "notes": ["The hull is built from a list of measured and predicted phases of these elements, in the same method. Most of those were relaxed by a learned potential and then loosely by DFT, which in a few left the potential's cell as it was.", "In our tests the cohesive energies of 22 transition metals missed by 0.4 eV per atom on average, and a compound carries its elements' errors in proportion.", "Without spin–orbit coupling, which lowers free atoms of Tl, Pb, Bi and Po, the cohesive energy is too high.", "A label such as Se1 counts that element's sites, in the structure's order.", "The formation energy is relative to fcc Ag, rhombohedral Bi and trigonal Se.", "Our list of phases has no other structure of this formula, so none was compared.", "r²SCAN+rVV10 puts Cu's and Ag's filled d levels too high, so such a compound's gap is typically 0.6 to 1.1 eV too narrow, and can close."], "caution": "Some of these results are doubtful; see the notes after them.", "structure": {"cell": {"a": 4.119, "b": 14.316, "c": 8.6}, "sites": [["Ag", "4a", 0, 0, 0], ["Bi", "4c", 0, 0.2591, 0.25], ["Se", "4c", 0, 0.8956, 0.25], ["Se", "8f", 0, 0.3763, 0.61]], "relaxed_in": "r²SCAN+rVV10", "before_relaxation": {"source": "a calculated one from the Alexandria database", "space_group": "P2_1/m", "cell": {"a": 4.167, "b": 8.718, "c": 7.548, "beta": 105.76}, "sites": [["Ag", "2a", 0, 0, 0], ["Bi", "2e", 0.2557, 0.25, 0.5176], ["Se", "2e", 0.8985, 0.25, 0.79], ["Se", "4f", 0.3589, 0.6101, 0.7515]]}}, "values": {"formation_energy_eV_per_atom": -0.166, "energy_above_hull_meV_per_atom": 104, "cohesive_energy_eV_per_atom": 2.93, "band_gap_eV": 0.0, "states_at_fermi_level_per_eV_per_atom": 0.07, "unenhanced_sommerfeld_coefficient_mJ_per_K2_per_mol_of_atoms": 0.16, "density_g_per_cm3": 7.25, "volume_Å3_per_atom": 25.36, "magnetic_order": "none", "formation_energy_with_spin_orbit_eV_per_atom": -0.126, "band_gap_with_spin_orbit_eV": 0.0, "states_at_fermi_level_with_spin_orbit_per_eV_per_atom": null, "dimensions_of_bonding": 3, "is_polar": false, "nearest_neighbours_Å": {"Se–Se": 2.41, "Ag–Se": 2.62, "Bi–Se": 2.84}, "neighbours": {"Ag": "6 Se (2 at 2.62 and 4 at 2.88 Å) [AgSe₆ octahedron, angles 85 to 95°]", "Bi": "8 Se (2 at 2.84, 4 at 3.07 and 2 at 3.52 Å)", "Se1": "2 Ag at 2.62 Å and 2 Bi at 2.84 Å", "Se2": "1 Se at 2.41 Å, 2 Ag at 2.88 Å and 3 Bi (2 at 3.07 and 1 at 3.52 Å)"}, "lowest_mixture_of_other_formulas": [{"formula": "AgSe2", "space_group": "Pa-3", "share_of_atoms": 0.4, "formation_energy_eV_per_atom": -0.088, "structure_is_by_analogy": true}, {"formula": "Bi2Se3", "space_group": "R-3m", "share_of_atoms": 0.333, "formation_energy_eV_per_atom": -0.439, "structure_is_from": "the Materials Project"}, {"formula": "AgBiSe2", "space_group": "R-3m", "share_of_atoms": 0.267, "formation_energy_eV_per_atom": -0.33, "structure_is_from": "the Materials Project"}], "energy_above_that_mixture_meV_per_atom": 104}, "notes_on_the_results": {"notes": ["DFT reaches this structure both by itself and after a learned potential has taken the relaxation's first steps. No distortion of lower symmetry was looked for, except any that an order of spins or orbitals brings, so the crystal may be unstable against one.", "The values with spin–orbit coupling rest on a further run, with no atom moved. All the others leave it out. In our tests on four compounds of Pb, formation energies lay 0.12 eV per atom below measured enthalpies on average without the coupling, and 0.03 below with it. Its states at the Fermi level have no value with spin–orbit coupling, since the further runs, on their own k-points, don't agree well enough with the ground state.", "The states at the Fermi level are averaged over about 0.1 eV. Its bands overlap so little that this average may be what gives it most of them, so they and the Sommerfeld coefficient are only rough.", "The crystal's relaxation began in space group P2_1/m with 10 atoms in the primitive cell, and ended within 0.03 Å of the higher symmetry of space group Cmcm.", "Through its 6 Se, Ag shares edges with 2 Ag and 6 Bi, and corners with 2 Ag (Ag–Se–Ag 110°) and 4 Bi. Through its 8 Se, Bi shares faces with 2 Bi, edges with 6 Ag and 4 Bi, and corners with 4 Ag.", "No lower state came from starting with parallel spins.", "It has no gap, as the valence and conduction bands overlap, by at least 0.19 eV.", "With spin–orbit coupling it has no gap, as the valence and conduction bands overlap by at least 0.21 eV. Without it there is none, as they overlap by at least 0.19 eV. The two overlaps come from different k-points, so a change in them needn't all be the coupling's."], "on_the_method": {"known_error": "On compounds with a large volume per atom in our tests, it missed measured formation enthalpies by 0.06 eV per atom and volumes by 1.7% on average. Its competing phases and elements may have used any of our builds. Put on one zero, their energies agreed within 0.13 meV per atom in nine of ten, but about one magnetic run in fifty ended in another state."}}, "run_times": {"relaxation_and_ground_state": ["The learned potential PET-MAD, first guess at the structure, which DFT may not use (10 atoms): 14 s on 4 vCPUs (AMD EPYC).", "r²SCAN+rVV10 single point, 3 runs (10 atoms): from 18 s (144 k-points, light settings) to 30 s (40 k-points, spin-polarised) on 4 vCPUs (AMD EPYC), summing to 73 s.", "r²SCAN+rVV10 single point, 3 runs (10 atoms): from 10 s (192 k-points) to 12 s (144 k-points, spin-polarised, light settings) on 16 vCPUs (AMD EPYC), summing to 34 s.", "r²SCAN+rVV10 relaxation, 3 runs (10 atoms): from 14 s (45 k-points, 6 steps) to 41 s (144 k-points, 10 steps) on 16 vCPUs, summing to 84 s.", "r²SCAN+rVV10 single point with band energies, 2 runs (10 atoms, 180 k-points): 10 s (bands at 35 k-points) and 19 s (bands at 291 k-points) on 16 vCPUs (AMD EPYC).", "r²SCAN+rVV10 single point with density of states (10 atoms, 72 k-points, 576-point k-mesh for the density of states): 18 s on 16 vCPUs (AMD EPYC).", "r²SCAN+rVV10+SOC single point with density of states (10 atoms, 72 k-points, 576-point k-mesh for the density of states): 45 s on 16 vCPUs (AMD EPYC).", "r²SCAN+rVV10+SOC single point with band energies (10 atoms, 72 k-points, bands at 13 k-points): 21 s on 16 vCPUs (AMD EPYC).", "Together these used 67 vCPU-minutes."]}}